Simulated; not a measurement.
{"formula": "C12H14N2O6S", "space_group": "C2/c", "property": "refractive index and optical absorption", "method": {"name": "r²SCAN+rVV10 by independent particles, moved to HSE06's gap, without excitons, local fields, phonons or spin–orbit coupling", "program": "dft", "known_error": "In our tests on three crystals of molecules or rare-gas atoms the refractive index was 6 to 9% too high, partly because their relaxed cells are denser than the measured ones."}, "notes": ["Local fields, which are strong in a molecule or a molecular ion, would lower the index most along its bonds, and can halve the birefringence, though they hardly changed a carbonate's.", "The onsets rest on HSE06's gap, which is too narrow in such crystals, and leave out excitons, which lower a real edge and so take back much of that error, or reverse it. In our two tests, that gap lay 0.3 and 0.4 eV above the measured edge of absorption.", "Coordinates of k are in the reciprocal axes of the conventional cell.", "The remaining notes are on the crystal's structure and ground state.", "In a crystal of molecules, the gap in r²SCAN+rVV10 was typically 35 to 45% narrower than by G₀W₀ in our tests."], "values": {"refractive_index_at_long_wavelengths": 1.69, "electronic_permittivity": 2.86, "refractive_index_at_589_nm": 1.72, "refractive_index_at_589_nm_by_polarisation": {"at 16° from a": 1.53, "at 36° from c": 1.8, "along b": 1.82}, "birefringence_at_long_wavelengths": 0.262, "birefringence_at_589_nm": 0.292, "abbe_number": 30, "onset_of_direct_absorption_at_1_per_μm_eV": 4.96, "onset_above_band_gap_eV": 0.05, "onset_of_direct_absorption_at_10_per_μm_eV": 4.98, "direct_absorption_at_589_nm_per_μm": 0, "efficiency_of_an_ideal_solar_cell_0.5_μm_thick_by_direct_absorption_percent": 0.0}, "structure": {"cell": {"a": 14.441, "b": 8.75, "c": 11.002, "beta": 109.99}, "sites": [["C", "8f", 0.0308, 0.0997, 0.3148], ["C", "8f", 0.0305, 0.372, 0.3143], ["C", "8f", 0.0621, 0.2356, 0.3811], ["C", "8f", 0.1105, 0.0908, 0.988], ["C", "8f", 0.1883, 0.2947, 0.1241], ["C", "8f", 0.1946, 0.4655, 0.1162], ["H", "8f", 0.054, 0.4796, 0.3638], ["H", "8f", 0.1088, 0.2344, 0.4815], ["H", "8f", 0.123, 0.4818, 0.6001], ["H", "8f", 0.1551, 0.259, 0.1949], ["H", "8f", 0.2213, 0.5001, 0.0386], ["H", "8f", 0.2456, 0.4924, 0.7081], ["H", "8f", 0.2405, 0.2614, 0.854], ["O", "8f", 0.071, 0.2685, 0.7126], ["O", "8f", 0.1249, 0.2405, 0.9967], ["O", "8f", 0.1412, -0.0016, 0.074], ["N", "8f", 0.0545, 0.0505, 0.8614], ["S", "4e", 0, 0.8139, 0.25]], "relaxed_in": "r²SCAN+rVV10", "starting_structure": "a measured one from the Crystallography Open Database"}, "ground_state": {"method": "r²SCAN+rVV10", "program": "dft", "energy_above_hull_meV_per_atom": 240, "magnetic_order": "none"}, "notes_on_the_results": {"notes": ["Every transition is moved up by 0.83 eV, which makes the least direct gap 4.96 eV, as in HSE06. The band gap in HSE06 is 4.91 eV, and without phonons nothing is absorbed between the two.", "The transition across r²SCAN+rVV10's least direct gap, at a point near k = (0, 0.46, 0), is allowed: its Kane energy 2|p|²/m is 1.06 eV, as a mean over polarisations. That is summed over the 2 transitions within about 0.03 eV of the lowest. Another strong transition lies only 0.05 eV higher, and isn't counted.", "Some polarisation reaches 1 per μm at 4.96 eV, and at 6.56 eV all of them do, a spread of 1.60 eV. The first polarisation lies along b and the last nearly perpendicular to the bc plane, 90° apart. In between, the strongest absorption falls back to 0.37 per μm, at 6.38 eV.", "Up to 12 eV, the mean ε₂, smoothed by 0.1 eV, has 6 peaks, of which the lowest in energy and the most prominent are 3.6 at 5.3 eV, 2.9 at 5.9 eV, 1.7 at 6.8 eV and 2.0 at 8.9 eV."]}, "run_times": {"this_property": ["HSE06 single point with band energies (70 atoms, 15 k-points, bands at 7 k-points): 59 s on 32 vCPUs (Intel Xeon).", "r²SCAN+rVV10 single point with independent-particle optics (70 atoms, 24 k-points, 12-point k-mesh for the optics, 277 bands, k·p interpolation between the k-points): 44 s on 16 vCPUs (Intel Xeon).", "r²SCAN+rVV10 single point with independent-particle optics (70 atoms, 24 k-points, 1 k-point for the optics, 104 empty bands): 47 s on 16 vCPUs (Intel Xeon).", "Together these used 56 vCPU-minutes."]}}